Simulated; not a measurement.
{"formula": "V2Se3", "space_group": "C2/m", "property": "Bader charges", "method": {"name": "r²SCAN+rVV10, with Bader's analysis of the density", "program": "our DFT code", "known_error": "In our tests on over 100 crystals, our DFT code's and VASP's mean charges of an element differed by 0.01 e in the median, and by about 0.3 e at most, in perchlorates, where our DFT code's match a calculation with all the electrons."}, "notes": ["Sites are numbered by element in the order of the structure's list, and are given only where an element's atoms differ by 0.05 e or more.", "A Bader charge is not an oxidation state: in a salt it's usually smaller, and in an alloy it also counts how the atoms share the space.", "Our own script averages the atoms' charges, and gives any maximum of the density on a bond between two like atoms of a non-metal or metalloid to those atoms.", "The remaining notes are on the crystal's structure and ground state.", "Without a U, the gap in r²SCAN+rVV10 of a compound with moments on an open d shell can be several times too narrow.", "r²SCAN+rVV10 can choose the wrong magnetic order, or give one to a crystal that really has none."], "caution": "The crystal's structure or ground state is in some doubt; see the notes after the results.", "values": {"mean_charges_e": {"V": 1.18, "Se": -0.78}, "charges_of_unlike_sites_e": {"Se1": -0.86, "Se2": -0.74, "Se3": -0.75}, "mean_basin_volumes_Å3": {"V": 10.5, "Se": 26.7}}, "structure": {"cell": {"a": 13.128, "b": 3.243, "c": 11.438, "beta": 123.93}, "sites": [["V", "4i", 0.0824, 0, 0.1363], ["V", "4i", 0.2584, 0, 0.6038], ["Se", "4i", 0.0831, 0, 0.356], ["Se", "4i", 0.3103, 0, 0.2938], ["Se", "4i", 0.398, 0, 0.0257]], "relaxed_in": "r²SCAN+rVV10", "starting_structure": "a calculated one, made by putting other elements into a structure from the Materials Project or the Crystallography Open Database and relaxing it with the learned potential PET-OMat"}, "ground_state": {"method": "r²SCAN+rVV10", "program": "our DFT code", "energy_above_hull_meV_per_atom": 158, "magnetic_order": "antiferromagnetic"}, "notes_on_the_results": {"notes": ["The remaining notes are on the crystal's structure and ground state.", "Another structure of this formula, one built by analogy in space group P-1, lies 151 meV per atom below the crystal.", "In its magnetic order, a distortion strains the crystal by up to 0.3% and shifts atoms by up to 0.04 Å, which is averaged out in the structure that is given."]}, "run_times": {"this_property": ["Our DFT code, r²SCAN+rVV10 single point with Bader charges (20 atoms, 108 k-points, spin-polarised): 70 s on 16 vCPUs (AMD EPYC)."]}}